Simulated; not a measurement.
{"formula": "C13H12BrCl2NO5", "space_group": "P-1", "property": "refractive index and optical absorption", "method": {"name": "r²SCAN+rVV10 by independent particles, moved to HSE06's gap, without excitons, local fields, phonons or spin–orbit coupling", "program": "dft", "known_error": "In our tests on three crystals of molecules or rare-gas atoms the refractive index was 6 to 9% too high, partly because their relaxed cells are denser than the measured ones."}, "notes": ["Local fields, which are strong in a molecule or a molecular ion, would lower the index most along its bonds, and can halve the birefringence, though they hardly changed a carbonate's.", "The onsets rest on HSE06's gap, which is too narrow in such crystals, and leave out excitons, which lower a real edge and so take back much of that error, or reverse it. In our two tests, that gap lay 0.3 and 0.4 eV above the measured edge of absorption.", "Coordinates of k are in the reciprocal axes of the conventional cell.", "The remaining notes are on the crystal's structure and ground state.", "In a crystal of molecules, the gap in r²SCAN+rVV10 was typically 35 to 45% narrower than by G₀W₀ in our tests."], "structure": {"cell": {"a": 5.122, "b": 10.068, "c": 14.587, "alpha": 90.88, "beta": 93.85, "gamma": 102.51}, "sites": [["C", "2i", -0.0078, 0.467, 0.1599], ["C", "2i", -0.0026, 0.307, 0.4782], ["C", "2i", 0.0271, 0.7628, 0.9281], ["C", "2i", 0.0628, 0.3434, 0.1429], ["C", "2i", 0.149, 0.5297, 0.2379], ["C", "2i", 0.1549, 0.227, 0.5107], ["C", "2i", 0.1573, 0.0714, 0.7702], ["C", "2i", 0.2981, 0.1454, 0.4544], ["C", "2i", 0.3094, 0.4428, 0.2682], ["C", "2i", 0.3526, 0.8436, 0.0505], ["C", "2i", 0.3966, 0.1502, 0.2935], ["C", "2i", 0.3979, 0.2239, 0.2174], ["C", "2i", 0.4522, 0.9603, 0.7005], ["H", "2i", 0.0379, 0.6813, 0.595], ["H", "2i", 0.0274, 0.0642, 0.7072], ["H", "2i", 0.0414, 0.0575, 0.8304], ["H", "2i", 0.1002, 0.6369, 0.4758], ["H", "2i", 0.191, 0.2165, 0.5842], ["H", "2i", 0.2745, 0.7958, 0.1127], ["H", "2i", 0.2411, 0.0373, 0.4696], ["H", "2i", 0.2999, 0.1692, 0.7739], ["H", "2i", 0.2872, 0.9386, 0.0407], ["H", "2i", 0.5152, 0.1767, 0.4697], ["H", "2i", 0.5028, 0.7969, 0.8422], ["H", "2i", 0.5698, 0.8595, 0.0535], ["O", "2i", 0.0904, 0.1473, 0.0562], ["O", "2i", 0.2301, 0.1639, 0.3585], ["O", "2i", 0.2564, 0.7502, 0.9735], ["O", "2i", 0.2971, 0.9616, 0.7708], ["O", "2i", 0.4739, 0.0423, 0.64], ["N", "2i", 0.2596, 0.3305, 0.2107], ["Br", "2i", 0.2546, 0.4541, 0.9069], ["Cl", "2i", 0.1629, 0.6861, 0.2854], ["Cl", "2i", 0.453, 0.528, 0.6439]], "relaxed_in": "r²SCAN+rVV10", "starting_structure": "a measured one from the Crystallography Open Database"}, "values": {"refractive_index_at_long_wavelengths": 1.77, "electronic_permittivity": 3.13, "refractive_index_at_589_nm": 1.82, "refractive_index_at_589_nm_by_polarisation": {"at 38° from a": 1.62, "at 40° from c": 1.84, "at 42° from b": 1.99}, "birefringence_at_long_wavelengths": 0.314, "birefringence_at_589_nm": 0.368, "abbe_number": 18, "onset_of_direct_absorption_at_1_per_μm_eV": 3.87, "onset_above_band_gap_eV": 0.07, "onset_of_direct_absorption_at_10_per_μm_eV": 3.9, "direct_absorption_at_589_nm_per_μm": 0, "efficiency_of_an_ideal_solar_cell_0.5_μm_thick_by_direct_absorption_percent": 0.1}, "ground_state": {"method": "r²SCAN+rVV10", "program": "dft", "energy_above_hull_meV_per_atom": 354, "magnetic_order": "none"}, "notes_on_the_results": {"notes": ["Every transition is moved up by 0.84 eV, which makes the least direct gap 3.87 eV, as in HSE06. The band gap in HSE06 is 3.79 eV, and without phonons nothing is absorbed between the two.", "The transition across r²SCAN+rVV10's least direct gap, at the zone-boundary point k = (0.5, 0, −0.5), is weak: its Kane energy 2|p|²/m is 0.78 eV, as a mean over polarisations. The first transition at that point whose mean Kane energy is 1 eV or more lies 0.95 eV higher. But absorption is strong just above that gap, so the transition across the least direct gap doesn't describe the edge.", "The polarisations' onsets lie close together: their spread, from where one reaches 1 per μm to where all do, is 0.08 eV.", "Up to 11 eV, the mean ε₂, smoothed by 0.1 eV, has peaks of 4.0 at 4.1 eV, 2.7 at 4.8 eV, 2.8 at 6.4 eV and 2.6 at 10.9 eV.", "The remaining notes are on the crystal's structure and ground state.", "Its volume ends 7% smaller than in the measured structure from which it began. The calculation leaves out thermal and zero-point expansion."]}, "run_times": {"this_property": ["HSE06 single point with band energies (68 atoms, 12 k-points, bands at 7 k-points): 73 s on 32 vCPUs (Intel Xeon).", "r²SCAN+rVV10 single point with independent-particle optics (68 atoms, 30 k-points, 292 bands, k·p interpolation between the k-points): 1.9 min on 16 vCPUs (Intel Xeon).", "r²SCAN+rVV10 single point with independent-particle optics (68 atoms, 30 k-points, 1 k-point for the optics, 97 empty bands): 47 s on 16 vCPUs (Intel Xeon).", "Together these used 81 vCPU-minutes."]}}